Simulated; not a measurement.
{"material": "amorphous Zr₇₇Al₂₃ oxide", "family": "amorphous high-κ oxides", "design": {"base": "Zr", "second": "Al", "second_percent": 23, "third": null, "third_percent": 0, "fourth": null, "fourth_percent": 0, "nitrogen": 0}, "nominal_atomic_percent": {"Al": 7.97, "O": 65.34, "Zr": 26.69}, "method": "One cell of this glass, which learned potentials quenched from the melt and DFT then relaxed. One cell's values scatter about the glass's. Springs kept the hot anions from pairing. So fast a quench leaves more disorder than a real glass has, and the composition may really crystallise or unmix. VASP then calculated the cells in r²SCAN+rVV10 at one k-point, without spin. A cell counts as relaxed if no force is over 0.15 eV/Å. A learned potential proposes how the ions follow a strain or a field, and directions in which it slides are pinned. That can leave one cell's modulus a fifth too high. The moduli are Voigt's averages, an upper bound. Neighbours are counted within 1.32 times the cation's usual distance to its three nearest anions, and their means are over the cations. The mean bond length averages each kind of bond's median. The formation energy is from the elements' crystals and molecules, whose runs had their own cutoff and k-meshes, with no correction. The electrons' responses are plain r²SCAN's. The spectrum is of independent electrons on a finer mesh, with the empty bands raised by HSE06's shift. Tauc's line is fitted where α is 30,000 to 200,000 per cm, and no gap is given where it ends well below the cells' lowest transitions. The index is at 633 nm, from ε∞ in a finite field, with that spectrum's dispersion.", "check_against_measurements": {"summary": "Against measurements on dense films and bulk glasses of oxides and oxynitrides, this method's mean error, and its root-mean-square error in a change, were: density 1% low and 5% (45 cases); Young's modulus 18% low and 21% (29 cases); index 1% high and 3% (34 cases); dielectric constant κ 3% low and 37% (76 cases); Tauc gap 13% low and 23% (31 cases, and 1 with no value). Over amorphous materials of all sorts, they were 1% high and 2% for 50 bond lengths, and 1% high and 13% for 53 coordination numbers. No formation energy or thermal conductivity was compared.", "properties": {"density": {"bar": "met", "least_change_taken_as_resolved": "12%"}, "Young's modulus": {"bar": "missed, with an error in a change of 21% (23% among films), against a bar of 11% and 64% for predicting no change", "least_change_taken_as_resolved": "26%"}, "refractive index": {"bar": "missed, with an error in a change of 4.1% among films, against a bar of 3.5% and 19% for predicting no change", "least_change_taken_as_resolved": "7%"}, "dielectric constant κ": {"bar": "missed, with an error in a change of 37% (45% among films), against a bar of 15% and 90% for predicting no change", "least_change_taken_as_resolved": "57%"}, "Tauc gap": {"bar": "missed, with an error in a change of 23%, against a bar of 9% and 39% for predicting no change", "least_change_taken_as_resolved": "26%"}, "mean bond length": {"bar": "missed, with an error in a change of 2.7% among films, against a bar of 2% and 22% for predicting no change", "least_change_taken_as_resolved": "4%"}, "mean coordination number": {"bar": "missed, with an error in a change of 13% (15% among films), against a bar of 10% and 69% for predicting no change", "least_change_taken_as_resolved": "17%"}}}, "known_limit": "In the comparison with measurements, five of nine films with much La or Zr had a calculated κ of 1.6 to 1.8 times the measured one, though two of LaLuO₃ had a third too little. So a rise in κ that comes from adding either may not be real.", "atoms_in_the_cell": {"Al": 8, "O": 66, "Zr": 27}, "density_g_per_cm3": 5.166, "youngs_modulus_gpa": 157.826, "mean_coordination": 6.171, "mean_bond_length_angstrom": 2.088, "formation_energy_ev_per_atom": -3.562, "static_dielectric_constant": 21.463, "refractive_index": 2.122, "tauc_gap_ev": 5.219, "bulk_modulus_gpa": 140.401, "shear_modulus_gpa": 60.117, "electronic_dielectric_constant": 4.359, "hse06_gap_between_levels_at_gamma_ev": 5.002, "failures": [], "structure_from_the_learned_potential": {"cubic_cell_side_angstrom": 10.657, "positions_angstrom": {"Al": [[0.425, 0.414, 1.296], [6.586, 8.649, 5.796], [9.654, 4.383, 6.715], [3.413, 4.838, 7.99], [7.995, 1.717, 2.676], [0.544, 7.831, 4.047], [1.936, 2.705, 1.828], [10.253, 1.416, 6.95]], "O": [[6.871, 5.01, 8.451], [8.439, 8.532, 5.873], [7.259, 1.967, 8.425], [1.075, 1.418, 2.906], [6.559, 2.731, 2.785], [3.007, 9.61, 3.222], [2.469, 8.237, 7.549], [10.512, 8.382, 8.175], [6.533, 9.59, 7.396], [2.112, 7.391, 4.85], [5.715, 0.58, 10.124], [8.855, 0.324, 6.8], [7.028, 5.963, 0.278], [5.56, 5.01, 2.359], [2.164, 3.279, 8.052], [6.505, 6.801, 5.753], [8.474, 10.412, 9.638], [6.292, 2.826, 5.608], [0.69, 1.552, 5.611], [2.831, 8.955, 0.433], [5.203, 9.64, 1.501], [4.088, 5.161, 9.594], [5.868, 3.515, 0.247], [4.719, 4.97, 4.985], [7.655, 7.53, 8.846], [4.925, 1.015, 7.392], [2.388, 5.615, 6.787], [3.617, 3.114, 2.186], [2.753, 5.811, 1.879], [8.961, 1.327, 4.17], [0.366, 9.575, 4.572], [7.205, 0.068, 2.686], [10.071, 5.655, 7.89], [8.718, 3.89, 10.313], [4.738, 8.772, 5.679], [8.194, 4.939, 5.872], [4.631, 3.575, 7.517], [7.975, 1.593, 0.797], [2.187, 1.01, 0.862], [10.632, 1.84, 0.302], [7.854, 5.851, 2.888], [1.907, 3.776, 0.235], [0.324, 9.558, 0.204], [4.64, 7.485, 3.379], [4.753, 6.942, 0.734], [0.232, 1.06, 8.558], [3.107, 2.754, 4.931], [9.719, 10.293, 2.18], [0.864, 3.994, 2.507], [0.959, 7.497, 2.271], [4.615, 1.052, 3.852], [3.716, 2.028, 9.871], [6.985, 8.337, 3.794], [9.455, 8.021, 3.356], [1.581, 6.752, 10.059], [10.655, 4.146, 5.344], [7.742, 8.423, 1.076], [8.975, 3.275, 2.565], [2.851, 0.115, 6.228], [2.792, 10.483, 9.017], [6.756, 10.395, 5.059], [4.8, 8.573, 9.166], [9.789, 6.402, 0.444], [4.718, 6.229, 7.426], [9.505, 2.898, 7.605], [10.358, 6.813, 5.297]], "Zr": [[7.126, 10.37, 0.627], [1.686, 2.054, 9.631], [1.906, 0.181, 4.456], [8.598, 5.743, 9.439], [3.137, 7.828, 2.036], [5.581, 6.748, 9.377], [9.77, 8.314, 1.337], [5.24, 9.934, 3.565], [5.521, 2.576, 9.221], [0.98, 5.533, 0.963], [4.892, 3.16, 3.834], [8.723, 9.92, 4.119], [8.343, 6.675, 4.702], [3.878, 0.015, 0.131], [10.483, 2.893, 3.922], [0.918, 6.935, 6.892], [9.033, 1.906, 9.634], [6.35, 7.067, 2.122], [3.197, 2.103, 6.684], [1.6, 8.664, 9.429], [7.44, 4.172, 1.501], [3.931, 6.786, 5.461], [4.224, 9.642, 7.545], [4.178, 4.677, 0.915], [6.857, 1.121, 6.565], [8.581, 9.17, 8.008], [6.219, 4.819, 6.511]]}}, "structure_relaxed_by_dft": {"cubic_cell_side_angstrom": 10.628, "positions_angstrom": {"Al": [[0.423, 0.407, 1.304], [6.553, 8.619, 5.795], [9.629, 4.367, 6.686], [3.368, 4.808, 7.979], [7.998, 1.706, 2.678], [0.537, 7.825, 4.041], [1.922, 2.683, 1.812], [10.236, 1.387, 6.904]], "O": [[6.818, 4.934, 8.452], [8.396, 8.489, 5.884], [7.248, 1.953, 8.399], [1.066, 1.407, 2.892], [6.558, 2.714, 2.791], [3.003, 9.556, 3.209], [2.448, 8.255, 7.522], [10.469, 8.339, 8.183], [6.493, 9.568, 7.388], [2.085, 7.376, 4.86], [5.73, 0.604, 10.091], [8.858, 0.278, 6.715], [7.016, 5.943, 0.279], [5.535, 4.987, 2.359], [2.136, 3.275, 8.051], [6.457, 6.783, 5.737], [8.454, 10.379, 9.608], [6.287, 2.83, 5.594], [0.734, 1.571, 5.601], [2.831, 8.973, 0.433], [5.207, 9.611, 1.492], [4.084, 5.107, 9.564], [5.88, 3.498, 0.263], [4.684, 4.946, 4.966], [7.596, 7.486, 8.797], [4.91, 1.044, 7.353], [2.368, 5.603, 6.783], [3.603, 3.076, 2.173], [2.744, 5.775, 1.857], [8.943, 1.353, 4.195], [0.374, 9.569, 4.552], [7.199, 0.068, 2.703], [10.044, 5.618, 7.877], [8.733, 3.873, 10.274], [4.716, 8.763, 5.648], [8.166, 4.937, 5.872], [4.584, 3.573, 7.46], [7.974, 1.593, 0.803], [2.191, 1.003, 0.872], [10.622, 1.828, 0.296], [7.835, 5.826, 2.881], [1.892, 3.748, 0.231], [0.325, 9.536, 0.213], [4.615, 7.455, 3.359], [4.734, 6.919, 0.717], [0.219, 1.042, 8.518], [3.065, 2.738, 4.884], [9.674, 10.284, 2.178], [0.878, 3.987, 2.509], [0.957, 7.49, 2.274], [4.586, 1.033, 3.85], [3.74, 2.083, 9.897], [6.957, 8.307, 3.79], [9.419, 8.016, 3.358], [1.602, 6.741, 10.034], [0.023, 4.184, 5.326], [7.722, 8.394, 1.07], [8.981, 3.263, 2.556], [2.855, 0.113, 6.201], [2.781, 10.535, 8.991], [6.735, 10.36, 5.061], [4.73, 8.555, 9.146], [9.764, 6.39, 0.429], [4.69, 6.22, 7.412], [9.451, 2.857, 7.519], [10.31, 6.81, 5.282]], "Zr": [[7.122, 10.348, 0.64], [1.697, 2.0, 9.599], [1.947, 0.181, 4.418], [8.571, 5.716, 9.419], [3.129, 7.789, 1.994], [5.543, 6.732, 9.352], [9.751, 8.296, 1.341], [5.231, 9.881, 3.562], [5.519, 2.622, 9.175], [0.963, 5.486, 0.964], [4.877, 3.153, 3.816], [8.716, 9.912, 4.164], [8.311, 6.659, 4.69], [3.903, 0.051, 0.137], [10.478, 2.897, 3.93], [0.91, 6.925, 6.873], [9.018, 1.897, 9.598], [6.333, 7.042, 2.104], [3.149, 2.107, 6.647], [1.62, 8.649, 9.406], [7.43, 4.153, 1.51], [3.919, 6.767, 5.44], [4.224, 9.654, 7.518], [4.163, 4.617, 0.907], [6.859, 1.138, 6.539], [8.555, 9.125, 7.993], [6.184, 4.809, 6.495]]}}, "run_times": ["melt and quench on the learned potential PET-MAD-S 1.6 (with VASP's single points, to correct its pressure), 6 runs (98 to 101 atoms): 3,431 to 6,524 s each on 4 vCPUs (AMD EPYC, Intel Xeon).", "r²SCAN+rVV10 relaxation in VASP, 6 runs (98 to 101 atoms): 288 to 587 s each on 16 vCPUs (AMD EPYC, Intel Xeon).", "r²SCAN response to a field in VASP, 4 runs (101 atoms): 968 to 1,579 s each on 16 vCPUs (AMD EPYC, Intel Xeon).", "r²SCAN+rVV10 force constants in VASP, 4 runs (101 atoms): 435 to 635 s each on 16 vCPUs (AMD EPYC).", "r²SCAN+rVV10 elastic constants in VASP, 6 runs (98 to 101 atoms): 744 to 1,074 s each on 16 vCPUs (AMD EPYC, Intel Xeon).", "HSE06 levels in VASP, 4 runs (101 atoms): 163 to 270 s each on 16 vCPUs (AMD EPYC, Intel Xeon).", "r²SCAN optical spectrum in VASP, 4 runs (101 atoms): 669 to 889 s each on 16 vCPUs (AMD EPYC, Intel Xeon)."]}